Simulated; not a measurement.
{"formula": "Ac2ZnMnO6", "space_group": "C2/m", "property": "relaxed structure and formation energy", "method": {"name": "r²SCAN+U (U = 1.7 eV on Mn)", "program": "dft", "known_error": "On oxides and halides with a U in our tests, it missed measured formation enthalpies by 0.03 eV per atom and volumes by 1% on average."}, "notes": ["A learned potential took the relaxation's first steps, and DFT finished it. No distortion of lower symmetry was looked for, except any that an order of spins or orbitals brings, so the crystal may be unstable against one.", "The values with spin–orbit coupling rest on a further run, with no atom moved and the spins started along c. All the others leave it out.", "The hull is built from a list of measured and predicted phases of these elements, in the same method. Most of those were relaxed by a learned potential and then loosely by DFT, which in a few left the potential's cell as it was.", "The energies of the metals with a U, and of O₂, F₂ and Cl₂, each have a shift that is fitted to measured formation enthalpies.", "A label such as O1 counts that element's sites, in the structure's order.", "The formation energy is relative to hcp Zn, Mn's fitted energy, fcc Ac and O₂'s fitted energy.", "Our list of phases has no other structure of this formula, so none was compared.", "Actinium has no stable isotope, so this crystal is radioactive.", "Its gap is called direct or indirect in the zone of the magnetic cell, which is twice as large as the crystal's primitive cell and folds its bands.", "In our tests on oxides, the gap in r²SCAN with a U missed measured ones by 0.5 eV on average, and was about as often too wide as too narrow.", "r²SCAN+U can choose the wrong magnetic order, or give one to a crystal that really has none."], "structure": {"cell": {"a": 9.667, "b": 5.575, "c": 5.617, "beta": 125.43}, "sites": [["Zn", "2a", 0, 0, 0], ["Mn", "2d", 0, 0.5, 0.5], ["Ac", "4i", 0.2499, 0, 0.7489], ["O", "4i", 0.2597, 0, 0.2183], ["O", "8j", 0.0215, 0.2592, 0.2821]], "relaxed_in": "r²SCAN+U (U = 1.7 eV on Mn)", "before_relaxation": {"source": "a calculated one from the Alexandria database", "space_group": "C2/m", "cell": {"a": 9.774, "b": 5.624, "c": 5.709, "beta": 125.48}, "sites": [["Zn", "2a", 0, 0, 0], ["Mn", "2d", 0, 0.5, 0.5], ["Ac", "4i", 0.2497, 0, 0.7466], ["O", "4i", 0.2597, 0, 0.2006], ["O", "8j", 0.032, 0.2582, 0.293]]}}, "values": {"formation_energy_eV_per_atom": -2.914, "energy_above_hull_meV_per_atom": 0, "band_gap_eV": 2.11, "gap_is_direct": false, "least_direct_gap_eV": 2.49, "density_g_per_cm3": 9.03, "volume_Å3_per_atom": 12.33, "magnetic_order": "antiferromagnetic", "kind_of_order_is_decided_in_this_method": true, "net_moment_μB_per_formula_unit": 0.0, "formation_energy_with_spin_orbit_eV_per_atom": -2.909, "band_gap_with_spin_orbit_eV": 2.09, "dimensions_of_bonding": 3, "is_polar": false, "nearest_neighbours_Å": {"Mn–O": 1.91, "Zn–O": 2.06, "Ac–O": 2.58}, "neighbours": {"Zn": "6 O at 2.06 Å [ZnO₆ octahedron]", "Mn": "6 O at 1.91 Å [MnO₆ octahedron]", "Ac": "12 O at 2.58 to 3.04 Å [AcO₁₂ cuboctahedron]", "O1": "1 Mn at 1.91 Å, 1 Zn at 2.06 Å (Mn–O–Zn 167°) and 4 Ac (1 at 2.58, 2 at 2.80 and 1 at 3.04 Å)", "O2": "1 Mn at 1.91 Å, 1 Zn at 2.06 Å (Mn–O–Zn 170°) and 4 Ac at 2.67 to 2.92 Å"}, "shortest_distances_of_other_pairs_Å": {"Mn–Ac": 3.41, "Zn–Ac": 3.41, "Ac–Ac": 3.94, "Zn–Mn": 3.94}, "lowest_mixture_of_other_formulas": [{"formula": "Ac4ZnMn3O12", "space_group": "Im-3m", "share_of_atoms": 0.667, "formation_energy_eV_per_atom": -2.962, "structure_is_from": "Alexandria"}, {"formula": "Ac2O2(O2)", "space_group": "C2/m", "share_of_atoms": 0.2, "formation_energy_eV_per_atom": -3.186, "structure_is_by_analogy": true}, {"formula": "ZnO", "space_group": "P6_3mc", "share_of_atoms": 0.133, "formation_energy_eV_per_atom": -1.71, "structure_is_from": "the Materials Project"}], "energy_above_that_mixture_meV_per_atom": -74}, "notes_on_the_results": {"notes": ["Through its 6 O, Zn shares faces with 8 Ac, and corners with 6 Mn. Through its 6 O, Mn shares faces with 8 Ac, and corners with 6 Zn. Through its 12 O, Ac shares faces with 4 Zn, 4 Mn and 6 Ac, and corners with 12 Ac.", "The relaxed crystal is itself among the listed phases, one from Alexandria.", "Occupations of the d shells' natural orbitals, out of 1 for each spin, with U = 1.7 eV on Mn: Mn, majority 0.99 × 3, 0.49 × 2 and minority 0.32 × 2, 0.13 × 3."]}, "run_times": {"relaxation_and_ground_state": ["The learned potential PET-OMat, first guess at the structure, which DFT may not use (10 atoms): 8 s on 4 vCPUs (Intel Xeon).", "r²SCAN+U single point, 10 runs: from 11 s (10 atoms, 48 k-points, spin-polarised, light settings) to 34 s (10 atoms, 4×4×4 k-mesh, spin-polarised) on 4 vCPUs, summing to 3.7 min.", "r²SCAN+U single point, 3 runs (spin-polarised): from 22 s (10 atoms, 384 k-points) to 42 s (20 atoms, 192 k-points) on 16 vCPUs (AMD EPYC), summing to 89 s.", "r²SCAN+U relaxation (10 atoms, 4×4×4 k-mesh, spin-polarised, 7 steps): 49 s on 16 vCPUs (AMD EPYC).", "r²SCAN+U single point with band energies, 5 runs (20 atoms, spin-polarised): from 16 s (24 k-points, bands at 12 k-points) to 71 s (192 k-points, bands at 146 k-points) on 16 vCPUs (AMD EPYC), summing to 4.1 min.", "r²SCAN+U+SOC single point with band energies (20 atoms, 24 k-points, bands at 12 k-points): 1.9 min on 16 vCPUs (AMD EPYC).", "Together these used 2.5 vCPU-hours."]}}